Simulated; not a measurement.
{"formula": "Cr3B7O13Br", "space_group": "F-43c", "property": "altermagnetism and spin splitting", "method": {"name": "r²SCAN+U (U = 1 eV on Cr)", "program": "dft", "known_error": "Its classing of a given order agreed with a second analysis for all 137 antiferromagnets in our tests, and r²SCAN overstated the largest splitting by 40% in the one metal that we set against photoemission (Yang et al., arXiv:2405.12575)."}, "notes": ["These values belong to the calculated collinear order, which may well not be the real one, and another order would have others.", "In the calculated order, spins are opposed in half of the Cr–Cr pairs at 4.29 Å and in all at 6.07 Å. The real crystal's pattern can be another.", "The remaining notes are on the crystal's structure and ground state.", "In our tests on oxides, the gap in r²SCAN with a U missed measured ones by 0.5 eV on average, and was about as often too wide as too narrow.", "r²SCAN+U can choose the wrong magnetic order, or give one to a crystal that really has none."], "caution": "The crystal's structure or ground state is in some doubt; see the notes after the results.", "structure": {"cell": {"a": 12.141}, "sites": [["Cr", "24c", 0, 0.25, 0.25], ["B", "24d", 0.25, 0, 0], ["B", "32e", 0.0799, 0.0799, 0.0799], ["O", "8a", 0, 0, 0], ["O", "96h", 0.0191, 0.0963, 0.1797], ["Br", "8b", 0.25, 0.25, 0.25]], "relaxed_in": "r²SCAN+U (U = 1 eV on Cr)", "starting_structure": "a measured one from the Crystallography Open Database"}, "values": {"is_altermagnet": true, "largest_spin_moment_within_a_sphere_μB": 3.16, "wave_type": "g", "mean_splitting_in_the_top_1_eV_of_filled_states_eV": 0.002, "mean_splitting_in_the_bottom_1_eV_of_empty_states_eV": 0.0, "largest_splitting_in_those_filled_states_eV": 0.012, "is_clearly_below_other_sorts_of_order": null, "best_other_order_less_best_altermagnet_meV_per_magnetic_atom": 5.6}, "ground_state": {"method": "r²SCAN+U", "program": "dft", "energy_above_hull_meV_per_atom": 0, "magnetic_order": "antiferromagnetic"}, "notes_on_the_results": {"notes": ["It is an altermagnet, of g-wave type. No translation or inversion takes one spin's atoms to the other's, but a glide reflection does. So the two spins' bands are split, with a sign that changes across four surfaces through Γ. Of the orders that were searched, the best that isn't an altermagnet lies 5.6 meV per Cr higher. That compares the best order of each sort on the structure and k-points of the search's rougher runs, and so leaves out what each gains by relaxing. An order that alternates from cell to cell is no altermagnet. For each of the 3 distinct ways to double the cell, the one that is most like this order was also run, with no atom moved from this order's own relaxed structure. The lowest of those, which alternates across the (100) planes, lies 5.6 meV per Cr higher. The energy that is given for the best other order counts the lowest of the doubled cells too.", "The splittings leave out spin–orbit coupling, and are between each band and the same band of the other spin at its k-point. A mean splitting is over a mesh of 251 k-points that is skewed to keep off the planes where symmetry allows no splitting. The largest splitting found in the top 1 eV of the filled states is 0.012 eV, between −0.93 and −0.92 eV from the valence top, at a point near k = (0.8, 0.2, 0.2). Bands are paired in order of energy, which understates a splitting where they cross. Here k is in the reciprocal axes of the conventional cell.", "The remaining notes are on the crystal's structure and ground state.", "The lowest calculated mixture of competing phases rests on the fitted energy of Cr, with which that metal's compounds are usually off by 0.1 eV for each of its atoms, and seldom by over 0.3. Alloys and other metal-rich compounds of Cr are left out in r²SCAN+U, and one of them might lower the mixture."]}, "run_times": {"this_property": ["r²SCAN+U single point with band energies (48 atoms, 5×5×5 k-mesh, bands at 125 k-points, spin-polarised): 2.7 min on 16 vCPUs (AMD EPYC).", "r²SCAN+U single point, 4 runs (spin-polarised): from 25 s (48 atoms, 4×4×4 k-mesh) to 1.9 min (96 atoms, 32 k-points) on 16 vCPUs (AMD EPYC), summing to 5.3 min.", "Together these used 2.1 vCPU-hours."]}}